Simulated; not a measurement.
{"conductor": "ZrN (rock salt)", "boundary": "Σ59 (7-13)[11-2] symmetric tilt boundary", "disorientation_deg": 46.0, "series": ["The resistance of grain boundaries in ZrN (rock salt): symmetric tilt about [11-2]", "The resistance of the Σ59 (7-13)[11-2] symmetric tilt boundary in cubic conductors"], "method": "Landauer transmission at zero bias between two semi-infinite perfect crystals, from plane-wave PAW DFT in our DFT code, in r²SCAN, PBEsol and LAK (the meta-GGA of Lebeda, Aschebrock and Kümmel), all on one structure. The junction's potential comes from a slab of 158 atoms, with about 15 Å or more of each crystal, k-points that span 57 Å or more, Fermi–Dirac occupations at 300 K and no search for lower electronic states. Each crystal's potential comes from a bulk run of its own. The plane waves fade out smoothly around 510 eV in r²SCAN, 480 eV in PBEsol and 570 eV in LAK. The conductance per area, G, is averaged over the electrons' energies at 300 K, with the atoms at rest, and is summed over 397 inequivalent k-points in r²SCAN, which the program refined. With G₁ and G₂ the perfect crystals' ballistic conductances, the specific resistance is 1/G − (1/G₁ + 1/G₂)/2, a formula that takes the arriving electrons' directions to be randomised. 1 fΩ m² is 10⁻¹⁵ Ω m². In r²SCAN, PBEsol and LAK we left out the program's second self-consistent run, at 300 K and on refined k-points.", "structure_found_by": "The clean boundary is flat, ordered and at 0 K. 431 trials on interatomic potentials, ranked by the learned potential PET-MAD, proposed its forms, at the crystal's own composition. r²SCAN relaxed the best in a periodic bicrystal, whose boundaries are about 12 Å apart, and this is the lowest that ended soundly, or the simplest that ties with it. It was then set between two perfect crystals at r²SCAN's lattice, which were held at the offset of that bicrystal's grains, and r²SCAN relaxed the 18 Å between them again, in a slab with about 7 Å or more of each.", "tests": "On 15 ordered grain boundaries in 11 conductors, 25 Å of each crystal in the slab changed the resistance by at most 0.5%. Relaxing a region about 10 Å thicker around each of those boundaries changed its resistance by at most 2%. As a second code, SIESTA with TBtrans repeated 200 of our smaller ordered boundaries in PBEsol, on the same structures and by the same formula. Of those, 95 had a guest, and 183 were drawn at random. It gave no result on 2 more. Our DFT code's whole resistance differed from SIESTA's by a median 1.3%, and by at most 20%.", "lab_check": "We found no usable measurement of the resistance of a boundary or fault in such a compound. On elemental metals' clean boundaries this method missed its lab check, as in earlier studies, since real polycrystals resisted up to several times as much.", "doubts": ["Some of these results are doubtful; see the notes after them."], "results": {"r²SCAN": {"specific_resistance_fOhm_m2": 1.58, "conductance_per_fOhm_m2": 0.4018, "perfect_crystal's_ballistic_conductance_per_fOhm_m2": 1.1, "percent_of_channels_reflected": 63.5, "program's_estimate_of_the_k_sum's_error_in_the_conductance_percent": 0.7}, "PBEsol": {"specific_resistance_fOhm_m2": 1.48, "conductance_per_fOhm_m2": 0.4181, "perfect_crystal's_ballistic_conductance_per_fOhm_m2": 1.1, "percent_of_channels_reflected": 62.1, "program's_estimate_of_the_k_sum's_error_in_the_conductance_percent": 0.7}, "LAK": {"specific_resistance_fOhm_m2": 1.63, "conductance_per_fOhm_m2": 0.3946, "perfect_crystal's_ballistic_conductance_per_fOhm_m2": 1.1, "percent_of_channels_reflected": 64.2, "program's_estimate_of_the_k_sum's_error_in_the_conductance_percent": 0.8}}, "range_across_methods_as_percent_of_their_mean": 9.0, "resistivity_that_one_such_boundary_across_a_line_every_10_nm_would_add_uOhm_cm": {"r²SCAN": 15.8, "PBEsol": 14.8, "LAK": 16.3}, "copper_calculated_likewise": {"boundary": "Σ5 (210)[001] symmetric tilt boundary", "specific_resistance_fOhm_m2": {"r²SCAN": 0.142, "PBEsol": 0.14, "LAK": 0.146}, "this_boundary's_over_that": {"r²SCAN": 11, "PBEsol": 11, "LAK": 11}}, "the_boundary": {"about": "In r²SCAN, for the clean boundary in the periodic bicrystal. A bond joins unlike atoms within 2.87 Å. An atom is disturbed if its neighbours lie, as a root mean square, over a tenth of the shortest bond from their places in either grain.", "lattice_constants_A": [4.586, 4.586, 4.586], "energy_J_m2": 2.276, "excess_volume_A3_per_A2": 0.7, "repeat's_area_A2": 40.4, "the_boundary's_plane_is": "no mirror or glide plane", "disturbed_atoms_per_nm2": 49.5, "net_bonds_missing_per_nm2": 17.3, "shortest_distances_A": {"bicrystal": {"N–N": 2.81, "N–Zr": 2.13, "Zr–Zr": 3.0}, "bulk": {"N–N": 3.24, "N–Zr": 2.29, "Zr–Zr": 3.24}}}, "its_electrons": {"method": "r²SCAN", "percent_reflected_at_0.15_eV_below_the_Fermi_level_at_it_and_0.15_eV_above": [64, 63, 64], "least_and_most_Bader_charge_e": {"between_the_crystals": {"N": [-1.99, -1.77], "Zr": [1.54, 2.19]}, "in_the_lower_crystal": {"Zr": 1.99, "N": -1.98}}}, "structure": {"repeat_in_the_plane_A": [[5.6165, 0.0, 0.0], [0.9361, 7.1902, 0.0]], "lower_crystal": {"fills_the_heights_below_A": 3.098, "vectors_A": [[-5.6165, 0.0, 0.0], [-0.9361, -7.1902, 0.0], [-0.9361, 3.0467, 0.597]], "atoms_A": [["Zr", 4.958, 2.759, 5.934], ["N", 4.958, 5.684, 8.621]]}, "atoms_between_A": [["N", 5.881, 7.029, 3.238], ["Zr", 4.959, 4.956, 3.558], ["N", 4.025, 2.883, 3.849], ["Zr", 3.079, 0.814, 4.153], ["N", 3.085, 5.931, 4.438], ["Zr", 2.14, 3.862, 4.733], ["N", 1.212, 1.783, 5.031], ["Zr", 1.21, 6.901, 5.334], ["N", 5.891, 4.839, 5.629], ["Zr", 4.97, 2.763, 5.955], ["N", 4.03, 0.675, 6.23], ["Zr", 4.009, 5.794, 6.507], ["N", 3.094, 3.74, 6.858], ["Zr", 2.173, 1.663, 7.113], ["N", 2.166, 6.772, 7.432], ["Zr", 1.205, 4.709, 7.701], ["N", 5.871, 2.653, 8.014], ["Zr", 4.941, 0.552, 8.332], ["N", 4.984, 5.679, 8.669], ["Zr", 4.047, 3.649, 9.035], ["N", 3.139, 1.537, 9.25], ["Zr", 3.092, 6.627, 9.603], ["N", 2.124, 4.605, 9.72], ["Zr", 1.261, 2.464, 9.923], ["N", 0.311, 0.397, 10.402], ["Zr", 5.999, 5.526, 10.904], ["N", 5.11, 3.469, 11.035], ["Zr", 4.194, 1.41, 11.318], ["N", 4.164, 6.653, 11.438], ["Zr", 0.837, 3.118, 12.816], ["N", 1.622, 5.164, 12.851], ["Zr", 2.67, 7.127, 12.925], ["N", 2.652, 2.074, 13.435], ["Zr", 3.484, 4.214, 13.847], ["N", 4.349, 6.275, 14.218], ["Zr", 4.38, 1.125, 14.454], ["N", 5.368, 3.222, 14.699], ["Zr", 6.24, 5.335, 14.94], ["N", 0.676, 0.157, 15.251], ["Zr", 1.599, 2.202, 15.603], ["N", 2.546, 4.315, 15.84], ["Zr", 3.436, 6.396, 16.212], ["N", 3.477, 1.265, 16.498], ["Zr", 4.439, 3.343, 16.755], ["N", 5.339, 5.412, 17.069], ["Zr", 5.337, 0.274, 17.402], ["N", 0.662, 2.362, 17.69], ["Zr", 1.61, 4.434, 17.972], ["N", 2.527, 6.504, 18.298], ["Zr", 2.528, 1.386, 18.564], ["N", 3.479, 3.455, 18.87], ["Zr", 4.402, 5.533, 19.178], ["N", 4.403, 0.412, 19.48], ["Zr", 5.336, 2.486, 19.776], ["N", 0.663, 4.553, 20.066], ["Zr", 1.602, 6.618, 20.361], ["N", 1.591, 1.507, 20.66], ["Zr", 2.536, 3.576, 20.979]], "upper_crystal": {"fills_the_heights_above_A": 21.114, "vectors_A": [[5.6165, 0.0, 0.0], [0.9361, 7.1902, 0.0], [0.9361, -3.0467, 0.597]], "atoms_A": [["Zr", 1.595, 4.431, 17.979], ["N", 1.595, 1.506, 20.666]]}}, "notes_on_the_results": {"doubts": ["In the transmission's longer slab r²SCAN leaves a force of 0.19 eV/Å on a relaxed atom."]}, "run_times": ["r²SCAN relaxation between two leads, in our DFT code (104 atoms): 219 s on 32 vCPUs (AMD EPYC 9755).", "r²SCAN transmission in our DFT code (158 atoms): 116 s on one H100.", "PBEsol transmission in our DFT code (158 atoms): 96 s on one H100.", "LAK transmission in our DFT code (158 atoms): 138 s on one H100."]}